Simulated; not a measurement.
{"formula": "Dy3Ga5O12", "space_group": "Ia-3d", "property": "relaxed structure and ground state", "method": {"name": "PBEsol", "program": "our DFT code", "in_general": "The crystal is relaxed with density functional theory in our DFT code, a plane-wave PAW code, using PBEsol, a GGA functional, with spin. DFT starts from a learned potential's guess (PET-MAD or PET-OMat) where that lies near the starting structure, and from the starting structure too where the guess goes far. A few collinear magnetic orders are tried wherever a moment survives, and the relaxation keeps the starting symmetry unless such an order lowers it. All this is at 0 K, for perfectly ordered crystals, without zero-point energy, spin–orbit coupling, a Hubbard U or long-range dispersion forces.", "caveats": ["Holding 4f in the core can leave false steps in formation energy against La and Lu, which keep it in the valence. We haven't measured them in PBEsol. A frozen 4f shell overstates the lanthanides' contraction. In our r²SCAN tests against measured cells, insulators' volumes were typically 2% too large with Pr or Nd and 1 to 2% too small with Dy to Tm, against 0.5% too large with Y, La or Lu.", "Our PAW files hold the 4f electrons of Dy in the core, as those of a trivalent ion, so its 4f moments and levels are left out unless a method treats that shell by name."]}, "notes": ["Dy is calculated as trivalent, with its 4f electrons held in the core, so their moment and levels are left out. Its PAW file is pslibrary's, regenerated by Quantum ESPRESSO 7.5's atomic code with an added f projector that was set by agreement with VASP.", "Holding 4f in the core can leave false steps in formation energy against La and Lu, which keep it in the valence. We haven't measured them in PBEsol. A frozen 4f shell overstates the lanthanides' contraction. In our r²SCAN tests against measured cells, insulators' volumes were typically 2% too large with Pr or Nd and 1 to 2% too small with Dy to Tm, against 0.5% too large with Y, La or Lu."], "structure": {"cell": {"a": 12.253}, "sites": [["Dy", "24c", 0.125, 0, 0.25], ["Ga", "16a", 0, 0, 0], ["Ga", "24d", 0.375, 0, 0.25], ["O", "96h", 0.027, 0.0565, 0.6501]], "relaxed_in": "PBEsol", "starting_structure": "a measured one from the Crystallography Open Database", "before_relaxation": {"space_group": "Ia-3d", "cell": {"a": 12.306}, "sites": [["Dy", "24c", 0.125, 0, 0.25], ["Ga", "16a", 0, 0, 0], ["Ga", "24d", 0.375, 0, 0.25], ["O", "96h", 0.0278, 0.0549, 0.6499]]}}, "values": {"volume_Å3_per_atom": 11.5, "density_g_per_cm3": 7.42, "formation_energy_eV_per_atom": -2.642, "band_gap_eV": 3.45, "least_direct_gap_eV": 3.45, "magnetic_order_without_4f_moments": "none"}, "measured": ["Measured at 300 K: a = 12.306 Å (Patzke et al., Zeitschrift für Kristallographie - New Crystal Structures 214, 143, 1999; COD 8101510). The relaxed volume is 1.3% smaller. In the measured cell, the relaxed fractional coordinates put every atom within 0.03 Å of its measured place."], "notes_on_the_results": {"notes": ["Relaxed Dy₃Ga₅O₁₂: space group Ia-3d, 80 atoms in the primitive cell, 11.50 Å³ per atom, 7.42 g/cm³", "Neighbours: Dy has 8 O (4 at 2.33 and 4 at 2.41 Å). Ga1 has 6 O at 1.99 Å [GaO₆ octahedron, angles 84 to 96°]. Ga2 has 4 O at 1.85 Å [GaO₄ tetrahedron, angles 99 to 115°]. O has 2 Ga at 1.85 and 1.99 Å (126° apart) and 2 Dy at 2.33 and 2.41 Å. The shortest Dy–Ga distance is 3.06 Å, Ga–Ga 3.42 Å and Dy–Dy 3.75 Å.", "Formation energy: −2.642 eV per atom, from hcp Dy (space group P6_3/mmc), α-Ga (space group Cmce) and O₂ molecules.", "Magnetism: no moments survive from a start with parallel spins. Dy's 4f moment is left out, since its 4f electrons are held in the core.", "Band gap (PBEsol): 3.45 eV, direct, at Γ."]}, "run_times": {"this_calculation": ["The learned potential PET-OMat, first guess at the structure, which DFT may not use (80 atoms): 10 s on 4 vCPUs (AMD EPYC).", "Our DFT code, PBEsol single point, 2 runs (80 atoms): 19 s (4×4×4 k-mesh) and 60 s (3×3×3 k-mesh, spin-polarised) on 16 vCPUs.", "Our DFT code, PBEsol relaxation (80 atoms, 3×3×3 k-mesh, 4 steps): 79 s on 16 vCPUs (Intel Xeon).", "Our DFT code, PBEsol single point with band energies, 3 runs (80 atoms, 3×3×3 k-mesh): from 17 s (bands at 2 k-points) to 29 s (bands at 8 k-points) on 16 vCPUs (AMD EPYC), summing to 74 s.", "Together these used 63 vCPU-minutes."]}}